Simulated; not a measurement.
{"material": "amorphous Ga₅₇In₄₃ oxide", "family": "amorphous oxide semiconductors", "design": {"base": "Ga", "second": "In", "second_percent": 43, "third": null, "third_percent": 0, "fourth": null, "fourth_percent": 0}, "nominal_atomic_percent": {"Ga": 22.8, "In": 17.2, "O": 60.0}, "method": "One cell of this glass, which learned potentials quenched from the melt and DFT then relaxed. One cell's values scatter about the glass's. Springs kept the hot anions from pairing. So fast a quench leaves more disorder than a real glass has, and the composition may really crystallise or unmix. VASP then calculated the cells in r²SCAN+rVV10 at one k-point, without spin. A cell counts as relaxed if no force is over 0.15 eV/Å. A learned potential proposes how the ions follow a strain or a field, and directions in which it slides are pinned. That can leave one cell's modulus a fifth too high. The moduli are Voigt's averages, an upper bound. Neighbours are counted within 1.32 times the cation's usual distance to its three nearest anions, and their means are over the cations. The mean bond length averages each kind of bond's median. The formation energy is from the elements' crystals and molecules, whose runs had their own cutoff and k-meshes, with no correction. The electrons' responses are plain r²SCAN's. ε∞ is from our DFT code, by perturbation theory on a 3×3×3 mesh, with the cells as VASP had relaxed them. The ions' part of κ is VASP's, with Born charges from a finite field at one k-point. The spectrum is VASP's, of independent electrons on a 3×3×3 mesh, with the empty bands raised by HSE06's shift. Tauc's line is fitted where α is 30,000 to 200,000 per cm, and no gap is given where it ends well below the cells' lowest transitions. The index is at 633 nm, from our DFT code's ε∞, with that spectrum's dispersion.", "check_against_measurements": {"summary": "Against measurements on dense films and bulk glasses of oxides and oxynitrides, this method's mean error, and its root-mean-square error in a change, were: density 1% low and 5% (45 cases); Young's modulus 18% low and 21% (29 cases); index 1% high and 3% (34 cases); dielectric constant κ 3% low and 37% (76 cases); Tauc gap 13% low and 23% (31 cases, and 1 with no value). Over amorphous materials of all sorts, they were 1% high and 2% for 50 bond lengths, and 1% high and 13% for 53 coordination numbers. No formation energy or thermal conductivity was compared. Those cases had ε∞ from VASP's finite field at one k-point, so the index and κ with our DFT code's ε∞ haven't been compared with measurements.", "properties": {"density": {"bar": "met", "least_change_taken_as_resolved": "12%"}, "Young's modulus": {"bar": "missed, with an error in a change of 21% (23% among films), against a bar of 11% and 64% for predicting no change", "least_change_taken_as_resolved": "26%"}, "refractive index": {"bar": "missed, with an error in a change of 4.1% among films, against a bar of 3.5% and 19% for predicting no change", "least_change_taken_as_resolved": "7%"}, "dielectric constant κ": {"bar": "missed, with an error in a change of 37% (45% among films), against a bar of 15% and 90% for predicting no change", "least_change_taken_as_resolved": "57%"}, "mean bond length": {"bar": "missed, with an error in a change of 2.7% among films, against a bar of 2% and 22% for predicting no change", "least_change_taken_as_resolved": "4%"}, "mean coordination number": {"bar": "missed, with an error in a change of 13% (15% among films), against a bar of 10% and 69% for predicting no change", "least_change_taken_as_resolved": "17%"}}}, "atoms_in_the_cell": {"Ga": 23, "In": 17, "O": 60}, "density_g_per_cm3": 6.095, "youngs_modulus_gpa": 109.745, "mean_coordination": 5.125, "mean_bond_length_angstrom": 2.026, "formation_energy_ev_per_atom": -1.908, "static_dielectric_constant": 14.611, "refractive_index": 2.05, "bulk_modulus_gpa": 99.514, "shear_modulus_gpa": 41.69, "electronic_dielectric_constant": 4.029, "hse06_gap_between_levels_at_gamma_ev": 2.717, "failures": [], "structure_from_the_learned_potential": {"cubic_cell_side_angstrom": 10.745, "positions_angstrom": {"Ga": [[6.403, 10.098, 0.77], [0.681, 0.882, 7.532], [9.357, 5.174, 6.675], [6.814, 7.07, 8.219], [4.669, 5.532, 9.06], [1.175, 8.77, 6.337], [0.704, 3.498, 8.952], [4.99, 5.372, 1.357], [3.661, 8.377, 7.552], [3.801, 0.258, 6.127], [3.453, 2.794, 8.158], [7.031, 3.62, 3.249], [0.77, 0.878, 1.143], [3.176, 5.664, 3.937], [10.601, 5.817, 4.091], [4.66, 2.78, 4.83], [9.011, 9.72, 8.179], [7.666, 4.764, 10.617], [8.096, 6.898, 2.507], [9.129, 10.421, 1.929], [9.92, 3.187, 1.898], [8.787, 8.112, 10.484], [6.735, 0.482, 3.973]], "In": [[8.633, 1.772, 9.893], [6.594, 10.62, 6.892], [3.898, 0.601, 2.731], [3.618, 0.153, 9.454], [6.496, 3.269, 7.304], [1.319, 6.181, 8.718], [0.098, 6.184, 0.928], [6.501, 6.077, 5.097], [3.627, 8.005, 0.354], [5.077, 8.524, 3.552], [2.549, 3.58, 0.79], [5.579, 2.517, 0.099], [9.015, 8.642, 4.774], [0.878, 9.137, 10.098], [1.575, 3.093, 5.492], [1.289, 8.551, 3.05], [9.196, 2.299, 5.259]], "O": [[2.272, 2.653, 9.682], [8.459, 3.54, 6.74], [7.49, 5.98, 6.919], [3.247, 4.036, 4.799], [4.781, 1.775, 9.085], [5.029, 7.14, 7.744], [1.002, 2.516, 1.911], [6.454, 5.933, 9.686], [1.936, 3.765, 7.448], [3.863, 1.91, 1.207], [8.443, 10.467, 3.617], [9.858, 7.423, 2.908], [1.898, 0.074, 0.009], [7.73, 5.372, 3.48], [1.95, 7.317, 7.158], [9.157, 3.708, 0.269], [8.47, 6.45, 0.702], [5.772, 2.075, 3.387], [9.702, 6.63, 5.526], [2.764, 8.969, 9.153], [1.614, 7.77, 1.047], [5.153, 7.179, 1.594], [9.65, 1.239, 1.007], [10.509, 7.322, 9.893], [5.433, 10.209, 5.024], [0.207, 10.067, 2.041], [10.579, 4.874, 2.461], [8.16, 9.192, 6.569], [7.146, 3.299, 9.422], [5.792, 10.288, 2.517], [6.495, 4.192, 1.445], [3.246, 9.335, 2.78], [6.116, 4.008, 4.981], [0.297, 9.133, 4.817], [1.077, 4.795, 10.426], [4.689, 4.234, 7.786], [4.586, 6.728, 4.508], [10.401, 5.0, 8.195], [7.774, 8.381, 8.991], [10.495, 1.912, 8.768], [10.568, 4.197, 5.151], [2.917, 9.335, 6.032], [4.88, 9.629, 10.673], [9.658, 9.796, 10.0], [4.451, 4.366, 10.622], [7.152, 7.849, 3.889], [4.9, 1.948, 6.497], [7.968, 9.089, 1.177], [3.415, 4.972, 2.227], [7.017, 1.029, 0.425], [4.75, 10.054, 7.656], [7.415, 1.282, 5.545], [2.542, 1.009, 7.519], [3.216, 6.459, 9.692], [0.193, 9.809, 7.652], [8.013, 0.542, 8.295], [8.672, 2.709, 3.236], [0.275, 1.484, 5.823], [1.597, 6.589, 3.967], [3.233, 1.361, 4.594]]}}, "structure_relaxed_by_dft": {"cubic_cell_side_angstrom": 10.715, "positions_angstrom": {"Ga": [[6.398, 10.008, 0.747], [0.682, 0.875, 7.513], [9.31, 5.173, 6.675], [6.776, 7.081, 8.175], [4.661, 5.512, 9.027], [1.138, 8.721, 6.298], [0.606, 3.499, 9.035], [5.006, 5.349, 1.365], [3.629, 8.33, 7.493], [3.787, 0.263, 6.102], [3.374, 2.817, 8.263], [7.027, 3.625, 3.241], [0.815, 0.88, 1.123], [3.17, 5.653, 3.986], [10.543, 5.816, 4.075], [4.667, 2.765, 4.825], [8.955, 9.711, 8.15], [7.673, 4.747, 10.565], [8.04, 6.941, 2.46], [9.125, 10.374, 1.867], [9.912, 3.164, 1.879], [8.769, 8.063, 10.421], [6.739, 0.477, 3.912]], "In": [[8.603, 1.747, 9.865], [6.551, 10.642, 6.838], [3.887, 0.599, 2.736], [3.642, 0.113, 9.414], [6.472, 3.25, 7.311], [1.34, 6.102, 8.646], [0.081, 6.176, 0.927], [6.496, 6.076, 5.081], [3.608, 7.968, 0.362], [5.053, 8.509, 3.552], [2.55, 3.585, 0.84], [5.578, 2.493, 0.134], [8.974, 8.641, 4.754], [0.869, 9.11, 10.057], [1.572, 3.158, 5.593], [1.285, 8.527, 3.034], [9.194, 2.309, 5.232]], "O": [[2.178, 2.6, 9.739], [8.417, 3.521, 6.716], [7.471, 5.964, 6.906], [3.257, 4.047, 4.897], [4.751, 1.777, 9.086], [5.001, 7.089, 7.664], [1.029, 2.501, 1.943], [6.439, 5.925, 9.647], [1.887, 3.884, 7.558], [3.853, 1.892, 1.204], [8.436, 10.418, 3.552], [9.834, 7.405, 2.872], [1.939, 0.04, 0.004], [7.714, 5.391, 3.443], [1.933, 7.258, 7.087], [9.194, 3.693, 0.215], [8.46, 6.399, 0.674], [5.766, 2.076, 3.35], [9.678, 6.653, 5.53], [2.731, 8.934, 9.084], [1.61, 7.728, 1.041], [5.168, 7.16, 1.594], [9.656, 1.25, 0.99], [10.481, 7.31, 9.833], [5.404, 10.181, 4.978], [0.23, 10.018, 1.987], [10.556, 4.848, 2.459], [8.105, 9.169, 6.546], [7.113, 3.278, 9.411], [5.769, 10.245, 2.478], [6.514, 4.162, 1.418], [3.234, 9.302, 2.748], [6.105, 4.015, 4.955], [0.279, 9.145, 4.779], [1.094, 4.803, 10.433], [4.643, 4.187, 7.768], [4.572, 6.731, 4.531], [10.287, 5.001, 8.241], [7.708, 8.396, 8.977], [10.438, 1.888, 8.739], [10.526, 4.215, 5.178], [2.873, 9.325, 5.992], [4.894, 9.535, 10.59], [9.61, 9.794, 9.985], [4.423, 4.346, 10.603], [7.118, 7.854, 3.885], [5.015, 1.867, 6.45], [7.951, 8.98, 1.19], [3.466, 4.916, 2.296], [7.019, 0.981, 0.423], [4.724, 10.007, 7.618], [7.461, 1.24, 5.472], [2.548, 1.098, 7.477], [3.209, 6.447, 9.648], [0.176, 9.774, 7.63], [7.958, 0.568, 8.256], [8.66, 2.702, 3.214], [0.304, 1.514, 5.812], [1.586, 6.578, 3.966], [3.24, 1.376, 4.585]]}}, "run_times": ["r²SCAN response to a field in our DFT code, 4 runs (100 atoms): 26 to 33 s each on one H100."]}